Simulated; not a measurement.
{"formula": "TaB2", "space_group": "P6/mmm", "property": "dilute substitutional solute", "of": {"solute": "Ca", "on_the_site_of": "Ta"}, "method": {"name": "r²SCAN supercell, relaxed in a fixed cell and corrected for its strain", "program": "dft", "known_error": "In pure non-magnetic metals, plain r²SCAN missed 22 measured heats of solution by 0.13 eV on average and up to 0.5, 32 changes of volume by 0.6 Å³ and up to 3.8, with transition metals' the worst, and 18 bindings with a vacancy by 0.07 eV and up to 0.2, and all three heats at saturation were 0.3 to 0.7 eV too high; no compound was checked."}, "notes": ["One atom of Ca took the place of one of Ta in a supercell of 81 atoms that repeats every 9.3 Å, and the atoms were relaxed in the fixed cell.", "No site between the atoms was calculated. Each relaxation kept its starting symmetry, so a lower form with less would have been missed. Zero-point motion and the entropy of vibrations are left out.", "The values leave out spin–orbit coupling."], "values": {"replaces": "Ta", "heat_of_solution_from_its_element_eV": -1.12, "chemical_potential_of_the_replaced_atom_for_that_heat_from_its_element_eV": -1.32, "heat_of_solution_at_saturation_eV": -0.53, "change_of_volume_Å3_per_solute_atom": 4.2, "strongest_binding_with_a_neighbouring_vacancy_eV": -0.55, "that_vacancy_is_of": "Ta"}, "structure": {"cell": {"a": 3.09, "c": 3.306}, "sites": [["Ta", "1a", 0, 0, 0], ["B", "2d", "1/3", "2/3", 0.5]], "relaxed_in": "r²SCAN", "starting_structure": "a measured one from the Crystallography Open Database"}, "ground_state": {"method": "r²SCAN", "program": "dft", "energy_above_hull_meV_per_atom": 65, "magnetic_order": "none"}, "notes_on_the_results": {"notes": ["Its heat of solution on Ta is −1.12 eV, counted from fcc Ca (space group Fm-3m), so dissolving it gives off heat. That is for the growth of the host that favours the solute most, with a chemical potential, counted from the element at 0 K, of −1.32 eV for Ta, in equilibrium with solid Ta₅B₁₂ from our own calculations. At saturation the heat on Ta is −0.53 eV, with chemical potentials, counted from the elements at 0 K, of −0.59 eV for Ca and −1.32 eV for Ta, in equilibrium with solid Ta₃B₄ from the Materials Project and solid CaB₆ from the Materials Project. With little or no cost even then, it may dissolve far beyond the dilute limit, or form a compound that isn't listed. The other elements' sites weren't calculated, and may be cheaper. The host lies 65 meV per atom above its competing phases, which set the chemical potentials. Its own atoms' are on average that much higher, and one element's may be several times that, which would shift the heats.", "Relaxing moves the nearest atoms: 12 B by 0.03 Å outwards on average. By the cell's stress and the host's bulk modulus, each atom of Ca would swell the crystal by 4.2 Å³, or 46% of a mean atom's volume. For the fixed cell's strain, 0.02 eV has been taken off its energy there. No moment was put on the solute.", "Its binding energy with a vacancy of Ta at 3.31 Å is −0.55 eV, so they repel. There the Ca, which is on Ta, moves 0.01 Å towards the empty site. With other neighbours it is −0.68 eV for Ta at 3.09 Å and −0.72 eV for B at 2.43 Å. Each is counted from the solute and the vacancy in cells of their own, with every cell corrected for its strain. A lone vacancy takes −1.26 eV on Ta and −1.06 eV on B, in the growth for which the heat of solution is given."]}, "run_times": {"this_property": ["Choice of a supercell: 3 s on 16 vCPUs (AMD EPYC).", "r²SCAN single point, 3 runs (3 atoms, 7,938 k-points): 9 to 10 s each on 4 vCPUs, summing to 29 s.", "r²SCAN single point, 12 runs: from 29 s (81 atoms, 3×3×3 k-mesh, spin-polarised) to 4.4 min (80 atoms, 294 k-points) on 16 vCPUs (AMD EPYC), summing to 18 min.", "r²SCAN relaxation in a fixed cell, 12 runs (3×3×3 k-mesh): from 18 s (81 atoms, 4 steps) to 71 s (80 atoms, 5 steps) on 16 vCPUs (AMD EPYC), summing to 7.1 min.", "Together these used 6.8 vCPU-hours.", "Its runs, timed or not, include those on the perfect crystal, but not any shared ones behind its elements' energies and its competing phases."]}}